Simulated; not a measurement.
{"formula": "K2CuPdF6", "space_group": "I4/mmm", "property": "magnetic ground state among collinear orders", "method": {"name": "r²SCAN", "program": "dft", "known_error": "On insulators without a U in our tests, it told rightly whether a magnet has a net moment or is an antiferromagnet in 124 of 135, missed measured ordered moments by 0.4 μB on average, and gave an order to 9 of 22 that really have none. Its competing phases and elements may have used any of our builds. Put on one zero, their energies agreed within 0.13 meV per atom in nine of ten, but about one magnetic run in fifty ended in another state."}, "notes": ["The moments are spins alone, and a site's is that within a sphere whose radius is about 0.4 of its atom's shortest bond.", "A label such as F1 counts that element's sites, in the structure's order."], "caution": "Some of these results are doubtful; see the notes after them.", "values": {"magnetic_order": "antiferromagnetic", "kind_of_order_is_decided_in_this_method": true, "net_moment_μB_per_formula_unit": 0.0, "site_moments_μB": {"Cu": [0.68, -0.68], "Pd": [1.25, -1.25], "F1": [0.06, -0.06]}, "list_of_orders": [{"order": "Cu opposed to Pd (spins opposed in all of the Cu–Pd pairs at 4.13 Å) (0.5 μB on Cu)", "energy_meV_per_magnetic_atom": 0}, {"order": "the ground state's order (spins opposed in 2/3 of the Cu–Pd pairs at 4.13 Å)", "energy_meV_per_magnetic_atom": 0.5}, {"order": "spins opposed in 1/3 of the Cu–Pd pairs at 4.13 Å", "energy_meV_per_magnetic_atom": 57}, {"order": "spins opposed in half of the Cu–Pd pairs at 4.13 Å", "energy_meV_per_magnetic_atom": 74}]}, "structure": {"cell": {"a": 5.754, "c": 8.619}, "sites": [["K", "4d", 0, 0.5, 0.25], ["Cu", "2a", 0, 0, 0], ["Pd", "2b", 0, 0, 0.5], ["F", "4e", 0, 0, 0.2532], ["F", "8h", 0.2356, 0.2356, 0]], "relaxed_in": "r²SCAN", "starting_structure": "a calculated one from the Open Quantum Materials Database"}, "ground_state": {"method": "r²SCAN", "program": "dft", "energy_above_hull_meV_per_atom": 7}, "notes_on_the_results": {"notes": ["By their coarse meshes of k-points, the list's energies can be several meV off.", "The crystal's relaxation began in space group Fm-3m with 10 atoms in the primitive cell, and didn't keep that symmetry.", "Spins are opposed in all of the Cu–Pd pairs at 4.07 Å and in none at 4.31 Å. The spins form alternating (100) layers, 2.9 Å apart. In the usual cubic axes of the undistorted crystal, they are (110) layers. The pairs that F bridges at over 140° are Cu–F–Pd at 4.07 Å (180°), all opposed; and Cu–F–Pd at 4.31 Å (180°), all parallel.", "This is the lowest state found from seven collinear starts. The list's distances and energies, per Cu or Pd atom, are from rougher runs with fewer k-points, on the structure to which parallel spins first relaxed. With the two compared states relaxed and with the full k-points, this state lies 19.7 meV per Cu or Pd atom below the state that parallel spins led to. The order that is lowest in the list ends 19.7 meV per Cu or Pd atom above this one. Some spins of a parallel start turned over by themselves, so there is no relaxed parallel state to compare with. The list leaves out the state without moments, which lies at +194.", "This order ends lower than in the list, after a relaxation that strains the crystal by up to 4.2% and shifts atoms by up to 0.09 Å.", "The state that parallel spins led to gains 50 meV per Cu or Pd atom by a distortion that changes the crystal's symmetry, to which an opposed order led, and the comparison allows for that.", "Without a U, the gap in r²SCAN of a compound with moments on an open d shell can be several times too narrow."]}}